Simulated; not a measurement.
{"material": "amorphous Al₆₁Zr₃₂Nb₇ oxide", "nominal_atomic_percent": {"Al": 22.34, "Nb": 2.56, "O": 63.37, "Zr": 11.72}, "how_its_cells_were_made": "The learned potential PET-MAD-S 1.6 cooled 6 melts of about 100 atoms (starting temperature 3500 to 4000 K) at 76 to 88 K/ps, with its pressure corrected to DFT's, to 45% of their starting temperature, and then to 300 K in a few ps. VASP, in r²SCAN+rVV10 without spin, then relaxed each glass's atoms and volume at 0 K. Springs kept the hot anions from pairing. So fast a quench leaves more disorder than a real glass has, and the composition may really crystallise or unmix.", "cell": "Number 6 of 6. One cell's values scatter about the glass's.", "atoms_in_the_cell": {"Al": 22, "Nb": 2, "O": 62, "Zr": 12}, "structure": {"method": "A learned potential's quench, last relaxed in r²SCAN+rVV10 by our DFT code.", "cubic_cell_side_angstrom": 10.334, "positions_angstrom": {"Al": [[5.63, 9.64, 3.12], [4.34, 2.02, 1.81], [3.7, 4.83, 5.95], [7.57, 8.83, 0.77], [0.5, 8.08, 1.68], [1.93, 3.54, 3.71], [3.73, 7.25, 2.52], [4.98, 4.62, 3.71], [8.87, 6.51, 10.2], [4.5, 9.93, 0.47], [1.48, 1.63, 1.61], [2.34, 7.81, 10.18], [8.72, 7.39, 7.66], [7.71, 8.24, 4.96], [3.86, 9.79, 8.01], [1.82, 5.44, 8.02], [0.52, 3.03, 9.3], [9.55, 3.63, 6.92], [7.3, 1.38, 1.22], [6.23, 2.89, 6.41], [1.39, 8.3, 7.41], [8.59, 0.68, 6.26]], "Nb": [[9.27, 10.12, 3.03], [1.56, 1.23, 6.44]], "O": [[3.41, 0.92, 7.04], [6.05, 8.63, 4.56], [0.47, 1.51, 0.11], [7.35, 7.03, 0.72], [6.21, 3.63, 4.79], [0.52, 2.83, 2.69], [4.27, 0.26, 3.8], [3.45, 4.08, 4.41], [8.67, 6.87, 4.36], [0.99, 8.95, 0.06], [7.42, 7.63, 6.55], [7.93, 0.29, 10.3], [8.35, 5.89, 8.55], [6.15, 2.44, 8.32], [2.21, 5.73, 6.32], [1.21, 4.07, 0.33], [7.33, 9.38, 2.53], [7.17, 2.9, 0.49], [6.41, 5.71, 3.29], [1.75, 2.22, 8.25], [0.78, 0.27, 2.65], [0.36, 8.19, 3.49], [9.71, 4.8, 5.51], [1.74, 2.54, 5.21], [8.99, 8.15, 9.3], [0.43, 4.4, 8.01], [8.46, 4.27, 2.96], [6.12, 9.04, 10.02], [4.94, 5.91, 5.33], [10.24, 6.55, 1.06], [2.28, 7.92, 1.77], [5.39, 3.42, 2.34], [3.56, 6.5, 0.12], [3.06, 8.56, 6.92], [6.95, 1.25, 6.3], [3.38, 7.9, 4.17], [7.71, 3.94, 6.8], [5.66, 0.75, 1.59], [1.6, 7.06, 8.71], [5.48, 9.45, 7.34], [0.89, 9.95, 7.87], [8.49, 1.36, 2.57], [8.7, 9.8, 4.9], [4.59, 0.65, 9.26], [5.06, 6.79, 7.84], [9.86, 1.89, 6.31], [3.1, 0.55, 1.41], [10.28, 7.54, 6.66], [9.34, 9.11, 1.38], [2.81, 2.88, 2.23], [5.89, 5.07, 10.08], [4.0, 5.56, 2.37], [4.55, 3.54, 6.82], [1.57, 10.12, 5.23], [1.12, 5.23, 3.4], [9.15, 2.8, 8.7], [8.67, 4.77, 0.39], [8.55, 10.19, 7.8], [4.74, 8.62, 1.9], [3.64, 8.83, 9.58], [3.08, 4.49, 8.84], [4.13, 2.8, 0.14]], "Zr": [[6.85, 4.73, 1.58], [7.51, 3.94, 9.04], [4.83, 7.78, 6.05], [10.16, 4.53, 1.89], [9.96, 10.12, 9.52], [3.85, 2.53, 8.46], [6.62, 0.36, 8.39], [2.57, 9.67, 3.52], [7.74, 4.96, 4.74], [5.37, 7.06, 9.67], [0.34, 6.53, 4.82], [3.26, 4.51, 0.64]]}}, "density": {"method": "The volume that VASP's r²SCAN+rVV10 gave after the learned potential's quench.", "known_error": "It was 4% from the measured density (root mean square) in 45 oxide glasses and dense films.", "g_per_cm3": 4.31}, "thermal_conductivity": {"method": "Calculated by the harmonic theory of Allen and Feldman, in r²SCAN+rVV10 without spin, by our plane-wave PAW DFT code. That relaxed the cell's atoms again at its volume, to 0.003 eV/Å, and found its force constants by perturbation theory, at 500 eV and Γ. They were interpolated to 4×4×4 wavevectors, with the long-ranged forces of the Born charges. A mode's diffusivity sums its couplings to the others by the heat flux, and we gave that sum's delta function a Gaussian's standard deviation of 1.4 meV, which is four spacings of the lower half of the modes. The modes have Bose–Einstein statistics, and the structure is frozen at every temperature. Anharmonicity, the long free paths of sound waves, any electrons' heat and a film's interfaces are left out.", "known_error": "It usually reads low, and it failed its check on films. For about 55 bulk oxide glasses at room temperature, it gave a median 0.8 of the measured value, and 0.65 to 1.1 for eight in ten. About a quarter of those were measured as diffusivities, which we multiplied by our own heat capacities. For 19 oxide and nitride films the median was 0.8 too, but that range was 0.5 to 1.6, and it predicted the changes between one laboratory's films no better than assuming none. In–Zn and In–Ga–Zn oxides read 0.45 to 0.75, and no oxide of Hf or Zr could be checked. Other temperatures are nearly unchecked, and the cold values can be much lower still, as Si₃N₄'s was at 100 K.", "at_300_k_w_per_m_k": 1.11, "along_x_y_and_z_at_300_k_w_per_m_k": [1.13, 1.04, 1.15], "by_temperature_w_per_m_k": {"100 K": 0.454, "150 K": 0.691, "200 K": 0.875, "250 K": 1.01, "300 K": 1.11, "400 K": 1.24, "500 K": 1.31, "600 K": 1.35}}, "dielectric_response": {"method": "Perturbation theory in r²SCAN+rVV10 by our DFT code, on a shifted 2×2×2 mesh, with the ions' part from the harmonic modes at Γ. One soft mode can dominate that part in a cell.", "known_error": "These weren't themselves checked against measurements. In 356 oxide cells both constants were a median 2% above those of a method in VASP, whose static constant erred by about 25% against measured oxides. That one was 1.6 to 1.8 times too high for five of nine films with much La or Zr, and only 0.4 to 0.6 of the four highest measured constants, those of Nb₂O₅, SrTa₂O₆, LaLuO₃ and a bismuth borate.", "electronic_dielectric_constant": 3.73, "static_dielectric_constant": 14.0, "mean_born_charges_e": {"Al": 2.95, "Nb": 5.4, "O": -2.16, "Zr": 4.86}}, "run_times": ["r²SCAN+rVV10 relaxation, perturbation theory with a field and Allen–Feldman sums in our DFT code (98 atoms): 375 s on 16 vCPUs (AMD EPYC)."]}